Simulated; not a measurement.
{"formula": "RbBa2Cr2F11", "space_group": "I4/mmm", "property": "band gap", "method": {"name": "HSE06, without phonons or spin–orbit coupling", "program": "dft", "known_error": "In our tests on 44 magnetic insulators of 3d metals, HSE06 missed the measured gap, mostly an edge of absorption, by 0.7 eV on average, and was usually too wide."}, "notes": ["Excitations within a partly filled d shell can absorb light far below this gap.", "Coordinates of k are in the reciprocal axes of the conventional cell.", "The remaining notes are on the crystal's structure and ground state.", "r²SCAN+U can choose the wrong magnetic order, or give one to a crystal that really has none."], "structure": {"cell": {"a": 5.927, "c": 15.257}, "sites": [["Rb", "2a", 0, 0, 0], ["Ba", "4d", 0, 0.5, 0.25], ["Cr", "4e", 0, 0, 0.3756], ["F", "2b", 0, 0, 0.5], ["F", "4e", 0, 0, 0.2509], ["F", "16m", 0.2276, 0.2276, 0.368]], "relaxed_in": "r²SCAN+U (U = 1 eV on Cr)", "starting_structure": "a calculated one, made by putting other elements into a structure from the Materials Project or the Crystallography Open Database and relaxing it with the learned potential PET-OMat"}, "values": {"band_gap_eV": 5.88, "gap_type": "indirect", "valence_top_at": "zone-boundary point k = (0.5, 0.5, 0)", "conduction_bottom_at": "zone-boundary point k = (0, 0, 1)", "least_direct_gap_eV": 5.96, "least_direct_gap_at": "zone-boundary point k = (0, 0, 1)", "sizes_of_the_largest_moments_within_atomic_spheres_μB": {"Cr": 2.41}}, "ground_state": {"method": "r²SCAN+U", "program": "dft", "energy_above_hull_meV_per_atom": 1, "band_gap_eV": 4.1, "magnetic_order": "antiferromagnetic"}, "run_times": {"this_property": ["HSE06 single point with band energies (16 atoms, 32 k-points, bands at 3 k-points, spin-polarised): 96 s on 16 vCPUs (AMD EPYC)."]}}